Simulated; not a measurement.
{"formula": "BaCa2(PO4)2", "space_group": "R-3", "property": "dielectric response", "method": {"name": "r²SCAN perturbation theory, at 0 K", "program": "dft", "known_error": "In our tests against measurements, in r²SCAN, electronic permittivities of main-group and closed-shell compounds were typically 4% too high (65 crystals), and static ones under 20 were 4% off (85, mostly measured at room temperature)."}, "notes": ["The indices and the reflectance, at normal incidence, hold well below the gap and above the vibrations, and the polarisability is by Clausius and Mossotti's relation. A single permittivity is a mean over directions, and the single index and the reflectance follow from the mean electronic permittivity. The principal indices are listed lowest first, and the birefringence is their spread.", "Tensors have x along a and y in the plane of a and b, and a Born tensor is that of the atom at its site's listed position, with a row for each direction of the field. An element's sites are numbered in the structure's order.", "The listed frequencies are harmonic, at Γ and transverse, with each degenerate set given once. Stability away from Γ wasn't calculated.", "The remaining notes are on the crystal's structure and ground state.", "The gap in r²SCAN is typically 20 to 30% too narrow, by our tests."], "values": {"static_permittivity": 12.6, "electronic_permittivity": 3.04, "ionic_permittivity": 9.56, "refractive_index": 1.74, "principal_refractive_indices": [1.734, 1.747, 1.747], "birefringence": 0.013, "reflectance_below_the_gap": 0.073, "electronic_polarisability_Å3_per_formula_unit": 15.8, "static_permittivity_tensor": [[11.3, 0, 0], [0, 11.3, 0], [0, 0, 15.2]], "electronic_permittivity_tensor": [[3.05, 0, 0], [0, 3.05, 0], [0, 0, 3.01]], "born_charges_e": [{"site": "Ba", "mean": 2.7, "tensor": [[2.74, -0.03, 0], [0.03, 2.74, 0], [0, 0, 2.63]]}, {"site": "Ca", "mean": 2.61, "tensor": [[2.59, 0.02, 0], [-0.02, 2.59, 0], [0, 0, 2.65]]}, {"site": "P", "mean": 3.36, "tensor": [[3.36, -0.03, 0], [0.03, 3.36, 0], [0, 0, 3.35]]}, {"site": "O1", "mean": -1.73, "tensor": [[-1.4, 0, 0], [0, -1.4, 0], [0, 0, -2.4]]}, {"site": "O2", "mean": -1.86, "tensor": [[-1.95, -0.47, -0.15], [-0.49, -1.99, -0.26], [-0.16, -0.28, -1.64]]}], "infrared_active_frequencies_cm-1": [111, 139, 193, 195, 252, 268, 457, 537, 561, 919, 976, 1033], "permittivity_that_each_adds": [1.42, 3.61, 2.62, 0.01, 0.93, 0.11, 0.02, 0.16, 0.14, 0.01, 0.38, 0.15], "other_optical_frequencies_cm-1": [133, 163, 205, 230, 250, 270, 423, 570, 610, 926, 968, 1056], "highest_polar_longitudinal_frequency_cm-1": 1118}, "structure": {"cell": {"a": 5.35, "c": 19.74}, "sites": [["Ba", "3a", 0, 0, 0], ["Ca", "6c", 0, 0, 0.2046], ["P", "6c", 0, 0, 0.4114], ["O", "6c", 0, 0, 0.3336], ["O", "18f", 0.0281, 0.4472, 0.2284]], "relaxed_in": "r²SCAN", "starting_structure": "a calculated one from the Open Quantum Materials Database"}, "ground_state": {"method": "r²SCAN", "program": "dft", "energy_above_hull_meV_per_atom": 40, "magnetic_order": "none"}, "notes_on_the_results": {"notes": ["Of the 9.56 that the ions add to the mean permittivity, 3.61 comes from the vibration at 139 cm⁻¹ (kinetic energy 55% Ca and 34% O), 2.62 from that at 193 cm⁻¹ (58% Ca and 37% O) and 1.42 from that at 111 cm⁻¹ (61% Ba and 23% O). The polar vibrations' mean frequency, weighted by what each adds and taken over inverse squares, is 156 cm⁻¹.", "The lowest optical vibration's kinetic energy is 61% Ba and 23% O, and the highest one's 53% O and 47% P.", "The structure's symmetry forbids piezoelectricity."]}, "run_times": {"this_property": ["r²SCAN DFPT Γ-point phonons, permittivity and Born charges with their ground state (13 atoms, 81 k-points, further k-points of its own for the field's response): 22 s on 16 vCPUs (Intel Xeon)."]}}